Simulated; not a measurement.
{"title": "Infrared bands before and after a step. SiH₄(g) → SiH₃* + H*, at the two atoms of one dimer (bare Si and bare Sn) on Si(001)-2×1", "sort": "dissociative adsorption", "process": "epitaxy on Si from the vapour, or its doping, pretreatment or contamination", "equation": "SiH₄(g) → SiH₃* + H*", "surface": "Si(001)-2×1: rows of dimers, eight to a cell. It is clean. The site is the two atoms of one dimer (Si and Sn), which are bare. In the equation, * marks a group on the surface.", "molecules": ["silane"], "series": [{"series": "dissociative adsorption, as the site's atoms change (reaction: SiH₄(g) → SiH₃* + H*; crystal: Si; face: (001)-2×1; cover of the other sites: none; site: the two atoms of one dimer)", "what_changes": "the site's atoms", "here": "at the two atoms of one dimer (bare Si and bare Sn)"}, {"series": "dissociative adsorption, as the reaction changes (crystal: Si; face: (001)-2×1; cover of the other sites: none; at the two atoms of one dimer (bare Si and bare Sn))", "what_changes": "the reaction", "here": "SiH₄(g) → SiH₃* + H*"}], "method": {"structures": "The slab has 7 atomic layers, and was built at the bulk's r²SCAN+rVV10 lattice constants. Its lowest two layers are held, as is the underside's ending of H. The top's reconstruction and cover were chosen, and weren't tested against others. A learned potential (or in a few steps a rule) proposed the step's product, and r²SCAN+rVV10 in our DFT code relaxed it and the surface before the step. Lower forms may exist. The periodic cell is 15.37 by 15.37 Å at 90°, with about 10 Å of vacuum along z. For this record each method relaxed all but the 64 held atoms again, in that same cell, by our quasi-Newton optimiser on VASP's forces, to 0.015 eV/Å unless a doubt says otherwise.", "dft": "Plane-wave PAW DFT in VASP 6.6.1, with a cutoff of 520 eV, the single k-point (0.25, 0.25), Gaussian smearing of 0.02 eV, a dipole correction, and no spin unless a note says so. A value is r²SCAN+rVV10's unless it names another method.", "vibrations": "Each method's force constants are from central differences of its forces, at ±0.03 Å, or ±0.015 Å for an H on C, N, O, F or another H. Only the atoms whose positions are listed move: the added and the reacting groups, some other groups whose bond to H the step stretches, shortens or turns, and some of the atoms that hold them. The others are held in place, and atoms that a translation of the slab relates share their constants.", "bands": "A band gathers nearby modes with one assignment, and gives their summed intensity and their mean wavenumber, weighted by the intensities of r²SCAN+rVV10's modes. Another method's modes, and those with every moving H replaced by D, are matched by overlap, and left out where that is poor. Modes under 300 cm⁻¹ aren't given, nor the slab's own, nor most that are dark because like groups move out of phase. A band's coupling is the kinetic energy that the held neighbours would have as free masses, as a share of its own. It's stated from 4%, where the band is less sure, and the band is left out from 8%, or from 30% for a ligand's own motion. Some that are given still lie among the slab's own phonons, and would mix with them.", "assignments": "Our code makes the assignments, by each bond's share of the potential energy and the bends' kinetic energies. Shares are rough for bends, and for bonds in a ring or a bridge, so a name with a share under half is unsure too. “On” lists a group's bonded neighbours, and a dash says nothing of a bond's order. Symmetric and antisymmetric compare a bridge's bonds to like atoms, and otherwise the like bonds of the atom that is named first. A force constant is the Cartesian one between the bond's two atoms, along the bond, and not a valence one.", "intensities": "An intensity is the usual double-harmonic one, per mole of cells, for only the named directions of the field. The normal one is from the slope of the whole cell's dipole, so it includes the slab's screening, and is that for a field in the vacuum. That slope is found from the forces in fields of ±0.1 V/Å. The in-plane one sums both directions, from PBEsol's Born charges by perturbation theory, with no dipole correction. These are rough on so few k-points, and what their sum misses zero by is taken off the slab's own heavy atoms. ", "anharmonicity": "“With anharmonicity” is an estimate for stretches of H, which takes each bond as a Morse oscillator whose exponent is from DFT's forces at ±0.06 Å, with one exponent for all of a carbon's H. It's rough for hydrogen-bonded groups."}, "known_errors": ["Against 31 measured bands of groups on semiconductors, r²SCAN+rVV10's wavenumbers (with anharmonicity for stretches of H, and otherwise harmonic) are a median 0.6% off, or 12 cm⁻¹, with 12 too high. 30 are within 6%, and the worst is 7% off. Of 23 differences of 20 cm⁻¹ or more between like bands, 23 have the right sign, and their median error is 30%. That passed our marks, which were a median of 2.5%, nine in ten within 6%, four signs in five, and differences to 50%.", "Intensities weren't checked on surfaces. In 21 measured bands of 8 small gases, r²SCAN+rVV10's are a median 18% off, and lie between 0.7 and 1.6 times the measured ones, which are themselves unsure by 10 to 20%.", "On 10 structures, letting one more shell of atoms move moved the bands above 1200 cm⁻¹ by a median of under 0.1% (at most 0.9%), and moved or split the lower ones by a median 0.7% (at most 7.4%). The former's intensities of over 10 km/mol changed by a median of under 1% (at most 87%).", "On 10 structures, a cutoff of 800 eV with finer grids (or on a metal a finer k-mesh and semicore shells) moved the bands above 1200 cm⁻¹ by a median 0.4% (at most 0.9%), and moved or split the lower ones by a median 0.2% (at most 2.1%). The former's intensities of over 10 km/mol changed by a median 3% (at most 25%).", "Wavenumbers are unscaled, and are for this one structure at rest, with its periodic images moving in phase. Overtones, Fermi resonances, line widths, temperature, other conformers and sites, and coupling to groups that are held are all left out."], "after_the_step": {"moving_atoms": "SnSi₂H₄", "modes_given": "11 of 21", "bands": [{"assignment": "antisymmetric Si–H stretch of SiH₃ on Sn", "at": "Si145", "modes": 1, "harmonic_per_cm": {"r²SCAN+rVV10": 2231, "rev-vdW-DF2": 2160, "PBEsol": 2165}, "with_anharmonicity_per_cm": 2154, "harmonic_with_D_per_cm": 1613, "normal_intensity_km_per_mol": {"r²SCAN+rVV10": 0.2, "rev-vdW-DF2": 0.1, "PBEsol": 0.1}, "in_plane_intensity_km_per_mol": {"PBEsol": 69}, "bond_Å": {"r²SCAN+rVV10": 1.482, "rev-vdW-DF2": 1.494, "PBEsol": 1.497}, "force_constant_eV_per_Å2": 17.0}, {"assignment": "Si–H stretch of SiH₃ on Sn", "at": "Si145", "modes": 1, "harmonic_per_cm": {"r²SCAN+rVV10": 2221, "rev-vdW-DF2": 2149, "PBEsol": 2158}, "with_anharmonicity_per_cm": 2144, "harmonic_with_D_per_cm": 1603, "normal_intensity_km_per_mol": {"r²SCAN+rVV10": 28, "rev-vdW-DF2": 29, "PBEsol": 16}, "in_plane_intensity_km_per_mol": {"PBEsol": 43}, "bond_Å": {"r²SCAN+rVV10": 1.483, "rev-vdW-DF2": 1.495, "PBEsol": 1.497}, "force_constant_eV_per_Å2": 16.9}, {"assignment": "symmetric Si–H stretch of SiH₃ on Sn", "at": "Si145", "modes": 1, "harmonic_per_cm": {"r²SCAN+rVV10": 2198, "rev-vdW-DF2": 2124, "PBEsol": 2135}, "with_anharmonicity_per_cm": 2120, "harmonic_with_D_per_cm": 1565, "normal_intensity_km_per_mol": {"r²SCAN+rVV10": 7.2, "rev-vdW-DF2": 7.2, "PBEsol": 13}, "in_plane_intensity_km_per_mol": {"PBEsol": 70}, "bond_Å": {"r²SCAN+rVV10": 1.485, "rev-vdW-DF2": 1.497, "PBEsol": 1.499}, "force_constant_eV_per_Å2": 16.7}, {"assignment": "Si–H stretch of SiH on two Si and Sn", "at": "Si11", "modes": 1, "harmonic_per_cm": {"r²SCAN+rVV10": 2161, "rev-vdW-DF2": 2080, "PBEsol": 2094}, "with_anharmonicity_per_cm": 2082, "harmonic_with_D_per_cm": 1555, "normal_intensity_km_per_mol": {"r²SCAN+rVV10": 8.0, "rev-vdW-DF2": 8.4, "PBEsol": 6.8}, "in_plane_intensity_km_per_mol": {"PBEsol": 23}, "bond_Å": {"r²SCAN+rVV10": 1.492, "rev-vdW-DF2": 1.506, "PBEsol": 1.507}, "force_constant_eV_per_Å2": 16.2}, {"assignment": "antisymmetric deformation of SiH₃ on Sn", "at": "Si145", "modes": 2, "harmonic_per_cm": {"r²SCAN+rVV10": 937, "rev-vdW-DF2": 905, "PBEsol": 888}, "harmonic_with_D_per_cm": 671, "normal_intensity_km_per_mol": {"r²SCAN+rVV10": 6.9, "rev-vdW-DF2": 7.0, "PBEsol": 4.8}, "in_plane_intensity_km_per_mol": {"PBEsol": 110}}, {"assignment": "umbrella of SiH₃ on Sn", "at": "Si145", "modes": 1, "harmonic_per_cm": {"r²SCAN+rVV10": 835, "rev-vdW-DF2": 807, "PBEsol": 786}, "harmonic_with_D_per_cm": 618, "normal_intensity_km_per_mol": {"r²SCAN+rVV10": 150, "rev-vdW-DF2": 150, "PBEsol": 140}, "in_plane_intensity_km_per_mol": {"PBEsol": 250}}, {"assignment": "bend of SiH on two Si and Sn", "at": "Si11", "modes": 1, "harmonic_per_cm": {"r²SCAN+rVV10": 622, "rev-vdW-DF2": 599, "PBEsol": 587}, "harmonic_with_D_per_cm": 464, "normal_intensity_km_per_mol": {"r²SCAN+rVV10": 0.0, "rev-vdW-DF2": 0.0, "PBEsol": 0.0}, "in_plane_intensity_km_per_mol": {"PBEsol": 410}}, {"assignment": "bend of SiH on two Si and Sn", "at": "Si11", "modes": 1, "harmonic_per_cm": {"r²SCAN+rVV10": 573, "rev-vdW-DF2": 546, "PBEsol": 543}, "harmonic_with_D_per_cm": 424, "normal_intensity_km_per_mol": {"r²SCAN+rVV10": 0.3, "rev-vdW-DF2": 0.3, "PBEsol": 0.2}, "in_plane_intensity_km_per_mol": {"PBEsol": 130}}, {"assignment": "rock of SiH₃ on Sn", "at": "Si145", "modes": 2, "harmonic_per_cm": {"r²SCAN+rVV10": 477, "rev-vdW-DF2": 457, "PBEsol": 452}, "harmonic_with_D_per_cm": 354, "normal_intensity_km_per_mol": {"r²SCAN+rVV10": 1.5, "rev-vdW-DF2": 1.6, "PBEsol": 1.1}, "in_plane_intensity_km_per_mol": {"PBEsol": 62}}], "agreement": "rev-vdW-DF2's wavenumbers lie a mean 3.7% below r²SCAN+rVV10's, and it agrees on the order of 9 of 9 pairs of bands 20 to 200 cm⁻¹ apart. PBEsol's wavenumbers lie a mean 4.3% below r²SCAN+rVV10's, and it agrees on the order of 9 of 9 pairs of bands 20 to 200 cm⁻¹ apart.", "positions_Å": "Si11 8.15 7.69 13.77; Sn12 10.76 7.69 14.03; Si145 12.04 7.69 16.26; H146 7.50 7.69 15.11; H147 11.62 6.54 17.09; H148 13.49 7.59 15.95; H149 11.78 8.96 16.99"}, "difference_spectrum": {"about": "r²SCAN+rVV10's harmonic spectrum of the moving groups alone, after the step less before, for a field along the normal, with Gaussian lines 20 cm⁻¹ wide at half height. These are its largest peaks above 1000 cm⁻¹ that come from the bands given, each as the km/mol of one line of the same height. A band that only shifts makes a loss beside a gain, though one of the two can be too low or too weak to be listed. Gases aren't included. Nor are any groups that were held, whose intensities can change by as much or more, as an adsorbate screens or turns them.", "peaks": [{"per_cm": 2221, "gain": 28, "mostly": "Si–H stretch of SiH₃ on Sn"}, {"per_cm": 2161, "gain": 8.0, "mostly": "Si–H stretch of SiH on two Si and Sn"}]}, "notes": ["No bands were calculated before the step, where the reacting site has only bare atoms."], "run_times": ["r²SCAN+rVV10 relaxation in VASP, after a rough warm-up in PBEsol (149 atoms): 775 s on 32 vCPUs (AMD EPYC).", "r²SCAN+rVV10 force constants and dipole derivatives by finite differences in VASP, after a rough warm-up in PBEsol, 2 runs (149 atoms): 6,969 to 9,703 s each on 32 vCPUs (AMD EPYC).", "r²SCAN+rVV10 forces in two fields along the normal in VASP, after a rough warm-up in PBEsol (149 atoms): 1,095 s on 32 vCPUs (AMD EPYC).", "rev-vdW-DF2 relaxation in VASP, after a rough warm-up in PBEsol (149 atoms): 1,287 s on 16 vCPUs (Intel Xeon).", "rev-vdW-DF2 force constants and dipole derivatives by finite differences in VASP, after a rough warm-up in PBEsol (149 atoms): 8,337 s on 16 vCPUs (AMD EPYC).", "rev-vdW-DF2 forces in two fields along the normal in VASP, after a rough warm-up in PBEsol (149 atoms): 1,316 s on 16 vCPUs (AMD EPYC).", "PBEsol relaxation in VASP, after a rough warm-up in PBEsol (149 atoms): 1,152 s on 16 vCPUs (Intel Xeon).", "PBEsol force constants and dipole derivatives by finite differences in VASP, after a rough warm-up in PBEsol (149 atoms): 4,842 s on 16 vCPUs (AMD EPYC).", "PBEsol Born charges by perturbation theory in VASP, after a rough warm-up in PBEsol (149 atoms): 2,485 s on 16 vCPUs (AMD EPYC).", "PBEsol forces in two fields along the normal in VASP, after a rough warm-up in PBEsol (149 atoms): 554 s on 16 vCPUs (AMD EPYC)."]}